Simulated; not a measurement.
{"molecule": "HfCl3(OAc)", "what": "The cross section and rate for the ionisation of (acetato)trichlorohafnium by electrons, with its polarisability, in the gas", "formula": "C2H3Cl3HfO2", "ligands": {"OAc": "acetato"}, "about": "Each species is calculated as one molecule in vacuum, in its lowest form found. Molecules are chosen to fill series, and some have never been made.", "series": ["The ions of MCl3(OAc), in the gas", "The ions of HfCl3X, in the gas"], "method": {"structure": "The lowest form found of the neutral, a singlet, from starts that the learned potential OrbMol-v2 proposed. It was relaxed in ωB97X-D3(BJ), in PySCF.", "cross_section": "The binary-encounter-Bethe (BEB) model of Kim and Rudd (Phys. Rev. A 50, 3954), a formula with no fitted constant, on the binding and kinetic energies of Hartree–Fock orbitals from PySCF 2.15.1. Those are in def2-TZVP. The level with the largest share (94%) of the orbital that ωB97X-D3(BJ)'s ion lacks is moved to ωB97M-V's vertical ionisation energy, as is any that lies above that, and the others keep Hartree–Fock's energies, which are often too deep. The rates depend strongly on those levels, so they're rougher than the peak. It's the total over all the ions that a collision gives, but leaves out excitation followed by autoionisation. Orbitals of like energies are listed together. Atoms beyond Ne have that basis uncontracted, and SBKJC core potentials, after Huo and Kim (Chem. Phys. Lett. 319, 576). Ionisation from those cores is left out.", "on_G₀W₀'s_levels": "The same sum, on ωB97X-D3(BJ)'s orbitals in that basis, with their binding energies from PySCF's G₀W₀ (density-fitted, by analytic continuation), and with no level moved. Each estimates a band of the photoelectron spectrum, without spin–orbit coupling, though beyond about 20 eV a real band often breaks up into satellites. Levels that DFT puts deeper than 40 eV only keep DFT's energies, and are marked so. A level's make-up is Löwdin's, in the free atoms' orbitals.", "dipole_and_polarisability": "ωB97M-V without its VV10 term, in PySCF, with all electrons in x2c-TZVPPall and diffuse functions. The polarisability is the electronic part alone, from the dipole in small static fields."}, "checks_against_measurements": ["On 1 measured peak cross section of a transition metal's compound, BEB on Hartree–Fock's levels is off by 0.30 Å² (2.0%), but that is too few to judge. BEB on G₀W₀'s levels is off by 9.7%.", "The rates, and the cross sections away from the peak, aren't checked.", "On 23 measured first photoelectron bands of transition metals' compounds (mostly closed shells), G₀W₀ is off by a mean of 0.25 eV (2.6%) and at most 0.7 eV, which passes the limit of 5% that was set beforehand. Their deeper levels aren't checked.", "On 16 measured polarisabilities (of hydrides, halides, three metallocenes and OsO4), ωB97M-V is off by a mean of 0.31 Å³ (3.6%), which passes the limit of 6% that was set beforehand, as do its trends. It had no case like this one, so this counts as unchecked."], "vertical_ionisation_energy_eV": {"ωB97M-V": 11.33, "PBE0-D3(BJ)": 10.9, "r²SCAN-D4": 10.58, "B2GP-PLYP-D3(BJ)": 11.33, "CCSD(T)": 11.42}, "Hartree–Fock_orbitals_[binding_eV,kinetic_eV,electrons]": [[12.2, 23.7, 2, "moved to the ionisation energy"], [12.4, 24.0, 2], [12.8, 23.4, 2], [13.3, 23.8, 4], [13.3, 28.5, 2], [13.6, 33.5, 2], [13.9, 33.2, 2], [14.4, 32.4, 2], [14.6, 47.0, 2], [14.9, 58.2, 2], [15.3, 43.8, 2], [16.2, 33.5, 2], [16.6, 33.3, 2], [19.0, 39.6, 2], [19.8, 47.6, 2], [20.1, 55.4, 2], [22.3, 61.1, 2], [28.8, 32.7, 2], [29.0, 22.2, 2], [29.3, 15.9, 4], [37.5, 77.4, 2], [40.8, 67.4, 2], [47.3, 43.2, 6], [83.9, 33.2, 2], [309.1, 436.0, 4], [560.9, 794.4, 4]], "BEB_cross_section_Å²": {"12 eV": 0.0753, "15 eV": 1.43, "20 eV": 5.47, "30 eV": 11.5, "50 eV": 16.8, "70 eV": 18.3, "100 eV": 18.1, "200 eV": 14.7, "500 eV": 8.78, "1000 eV": 5.36}, "its_peak": {"eV": 80, "Å²": 18.4}, "BEB_rate_coefficient_for_Maxwellian_electrons_m³_per_s": {"kT = 2 eV": {"value": 2e-16, "with_the_methods'_highest_and_lowest_ionisation_energies": [1.9e-16, 2.3e-16]}, "kT = 3 eV": {"value": 2.2e-15, "with_the_methods'_highest_and_lowest_ionisation_energies": [2.2e-15, 2.5e-15]}, "kT = 5 eV": {"value": 1.8e-14, "with_the_methods'_highest_and_lowest_ionisation_energies": [1.8e-14, 1.9e-14]}, "kT = 10 eV": {"value": 1.1e-13, "with_the_methods'_highest_and_lowest_ionisation_energies": [1.1e-13, 1.1e-13]}}, "on_G₀W₀'s_levels": {"G₀W₀_levels_[binding_eV,kinetic_eV,electrons,make-up]": [[11.6, 25.0, 4, "96% Cl 3p"], [12.0, 24.3, 2, "95% Cl 3p"], [12.2, 46.1, 2, "49% Cl 3p, 45% O 2p"], [12.3, 43.2, 2, "47% O 2p, 47% Cl 3p"], [12.4, 25.8, 2, "80% Cl 3p"], [12.5, 30.3, 2, "76% Cl 3p"], [12.8, 31.7, 2, "69% Cl 3p, 20% O 2p"], [13.0, 47.7, 2, "48% O 2p, 33% Cl 3p"], [13.3, 36.1, 4, "55% Cl 3p, 24% O 2p"], [13.9, 34.5, 2, "53% Cl 3p, 21% O 2p"], [15.1, 34.8, 2, "45% C 2p, 28% H 1s"], [15.6, 34.5, 2, "51% C 2p, 32% H 1s"], [17.3, 38.6, 2, "46% C 2p, 40% O 2p"], [17.5, 49.7, 2, "44% O 2p, 33% C 2p"], [17.8, 55.0, 2, "58% O 2p"], [19.6, 59.9, 2, "39% O 2p"], [24.4, 19.2, 2, "77% Cl 3s"], [24.6, 15.9, 4, "88% Cl 3s"], [25.2, 36.6, 2, "40% C 2s"], [31.6, 78.7, 2, "67% O 2s, 26% C 2p"], [34.7, 67.8, 2, "51% O 2s, 24% C 2s"], [42.9, 43.0, 6, "97% Hf 5p", "DFT's"], [75.2, 33.7, 2, "98% Hf 5s", "DFT's"], [282.7, 435.5, 4, "99% C 1s", "DFT's"], [524.3, 793.8, 4, "100% O 1s", "DFT's"]], "BEB_cross_section_Å²": {"12 eV": 0.0844, "15 eV": 2.37, "20 eV": 7.11, "30 eV": 13.9, "50 eV": 19.7, "70 eV": 21.1, "100 eV": 20.7, "200 eV": 16.6, "500 eV": 9.82, "1000 eV": 5.97}, "its_peak": {"eV": 77, "Å²": 21.1}, "BEB_rate_coefficient_for_Maxwellian_electrons_m³_per_s": {"kT = 2 eV": 3e-16, "kT = 3 eV": 3.1e-15, "kT = 5 eV": 2.4e-14, "kT = 10 eV": 1.4e-13}, "agreement": "Its first level, at 11.53 eV, is 2% above ωB97M-V's vertical ionisation energy without its spin–orbit shift. Its peak is 15% above that on Hartree–Fock's levels, and its rate at kT = 3 eV is 41% above theirs."}, "in_ωB97M-V": {"dipole_moment_D": 4.67, "mean_polarisability_Å³": 16.1}, "atoms_in_ωB97X-D3(BJ)_Å": "Hf 0.000 0.000 0.000; Cl 1.399 -1.534 -1.050; Cl 1.459 1.164 1.411; Cl -1.500 -0.970 1.491; O -0.495 1.842 -0.979; C -1.320 1.274 -1.783; C -2.048 2.066 -2.813; O -1.461 0.023 -1.659; H -2.858 1.480 -3.240; H -2.416 2.991 -2.369; H -1.336 2.334 -3.598", "run_times": ["ωB97X-D3(BJ) relaxations of a neutral species, with its vibrations, and its single points in four functionals and with spin–orbit coupling, and its ions at that structure, its Hartree–Fock orbitals and its dipole in small fields, in PySCF (11 atoms): 2,102 s on 8 vCPUs (AMD EPYC).", "ωB97X-D3(BJ) single points of a neutral and its cation, with the neutral's Hartree–Fock orbitals and G0W0 levels, in PySCF (11 atoms): 251 s on 8 vCPUs (AMD EPYC)."]}